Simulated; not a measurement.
{"formula": "SrIr2Si2", "space_group": "Fddd", "property": "Bader charges", "method": {"name": "r²SCAN, with Bader's analysis of the density", "program": "our DFT code", "known_error": "In our tests on over 100 crystals, our DFT code's and VASP's mean charges of an element differed by 0.01 e in the median, and by about 0.3 e at most, in perchlorates, where our DFT code's match a calculation with all the electrons."}, "notes": ["A Bader charge is not an oxidation state: in a salt it's usually smaller, and in an alloy it also counts how the atoms share the space.", "Our own script averages the atoms' charges, and gives any maximum of the density on a bond between two like atoms of a non-metal or metalloid to those atoms.", "Electrons between the atoms, as in an electride, count as an atom's unless the density has a maximum there.", "The values leave out spin–orbit coupling."], "values": {"mean_charges_e": {"Sr": 1.45, "Ir": -1.93, "Si": 1.2}, "mean_basin_volumes_Å3": {"Sr": 18.0, "Ir": 26.5, "Si": 12.7}}, "structure": {"origin_choice": 2, "cell": {"a": 6.062, "b": 10.094, "c": 12.6}, "sites": [["Sr", "8a", 0.125, 0.125, 0.125], ["Ir", "16g", 0.125, 0.125, 0.505], ["Si", "16f", 0.125, 0.4424, 0.125]], "relaxed_in": "r²SCAN", "starting_structure": "a calculated one from the Alexandria database"}, "ground_state": {"method": "r²SCAN", "program": "our DFT code", "energy_above_hull_meV_per_atom": 10, "magnetic_order": "none"}, "notes_on_the_results": {"notes": ["The remaining notes are on the crystal's structure and ground state.", "The crystal lies 10 meV per atom above another structure of this formula, one built by analogy with a form of BaIr₂Si₂, in space group P2_1/c."]}, "run_times": {"this_property": ["Our DFT code, r²SCAN single point with Bader charges (10 atoms, 525 k-points): 51 s on 4 vCPUs (AMD EPYC)."]}}